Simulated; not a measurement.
{"formula": "La2Ag3Ga4Al", "space_group": "P-4m2", "property": "optical response and colour of a metal", "method": {"name": "r²SCAN", "program": "dft", "known_error": "In our tests on 21 metals, its reflectance near 633 nm missed the measured one by 4 percentage points in the median, but by 19 to 28 in copper, TiN and AuAl₂, and in an earlier test by 38 in VN."}, "notes": ["The spectrum is that of independent particles, without local fields or spin–orbit coupling. The free electrons' damping isn't calculated, but taken as 0.1 eV. The transitions between bands are smeared by 0.1 eV, and their lifetimes, which would smooth peaks and dips, are left out.", "A reflectance is a flat surface's at normal incidence, and the colour is that of its mirror reflection in daylight. They and ε are means over polarisations. The film is free-standing and has that mean ε, and the sunlight is AM1.5G. The sphere is far smaller than the wavelength, and a value for a range is a mean over photon energy.", "r²SCAN puts the filled d bands of Ag too high, so any transitions from them begin too low, in a true metal by some tenths of an eV. r²SCAN misplaces the f levels of La, so the transitions from or to them are unreliable.", "The lowest plasmon is taken as the first energy at which ε₁ rises through zero with an ε₂ under 2, or under 5 if that zero is sharp. The strongest peak of energy loss can lie far higher. Over 8 eV ε₁ often grazes zero, so the plasmon can be many eV wide, and another zero could have counted. Its energy hasn't been tested against measurement."], "values": {"unscreened_plasma_energy_of_free_electrons_eV": 4.66, "least_unscreened_plasma_energy_over_polarisations_eV": 3.59, "polarisation_of_plasmon_and_onset": "across c", "lowest_plasmon_eV": 12.84, "interband_onset_eV": null, "reflectance_percent": {"450 nm": 52, "550 nm": 52, "633 nm": 58, "650 nm": 59}, "permittivity_at_633_nm": {"ε1": -5.4, "ε2": 17}, "interband_ε2": {"0.5 eV": 72, "0.75 eV": 35, "1 eV": 24, "1.25 eV": 20, "1.5 eV": 22, "2 eV": 16, "3 eV": 12, "5 eV": 6.9}, "plasmonic_quality_−ε1/ε2_at_633_nm": 0.31, "colour_CIELAB": {"L*": 78, "a*": 3, "b*": 1, "C*": 3}, "sunlight_absorbed_by_an_opaque_piece_percent": 40, "daylight_through_a_10_nm_film_percent": 28, "width_of_hyperbolic_range_eV": 0.0, "absorption_of_a_small_sphere_in_water_um2_per_um3": {"400 to 700 nm": 18, "700 to 1350 nm": 6.2}, "mean_interband_ε2_from_800_to_2500_nm": 30}, "structure": {"cell": {"a": 4.359, "c": 11.012}, "sites": [["La", "2g", 0, 0.5, 0.25], ["Ag", "1a", 0, 0, 0], ["Ag", "2g", 0, 0.5, 0.6324], ["Ga", "1c", 0.5, 0.5, 0.5], ["Ga", "1d", 0, 0, 0.5], ["Ga", "2g", 0, 0.5, 0.8637], ["Al", "1b", 0.5, 0.5, 0]], "relaxed_in": "r²SCAN", "starting_structure": "a calculated one from the Alexandria database"}, "ground_state": {"method": "r²SCAN", "program": "dft", "energy_above_hull_meV_per_atom": 51, "magnetic_order": "none"}, "notes_on_the_results": {"notes": ["The free electrons' plasma energy is 4.66 eV (5.1 across c and 3.6 along c). The plasmon is given for light polarised across c, where the crystal conducts best. That polarisation's ε₁ first rises through zero at 1.42 eV, but with an ε₂ of 24 that is too damped to count as a plasmon. The lowest zero that is sharp, or has little loss, is the plasmon at 12.84 eV.", "For light polarised across c, the ε₂ of the transitions between bands is already over 1 at 0.3 eV, the lowest energy that is looked at, so no onset is given. A clear window, in which it stays under 1 just above the plasmon, is looked for only where the plasmon lies under 5 eV.", "At 633 nm, by axis, ε is −8.2 + 19i across c and 0.25 + 14i along c. Depending on the polarisation, it reflects 63% across c and 48% along c, a contrast of 14 points by the unrounded values.", "The absorption of a small sphere of it in water has no strong, clear peak between 0.5 and 5 eV, but rises to 77 μm² per μm³ by 5 eV. The sphere's plasmon needs ε₁ near −3.5 and a small ε₂.", "From 1.89 eV to 2.76 eV, ε₁ is negative for one polarisation and positive for another, and that is the widest of several such stretches. But to count as hyperbolic it has to be larger in size than ε₂ in both, and no such range is 0.05 eV wide. Within that stretch it comes nearest at 2.48 eV, where ε is −4.3 + 16i across c and 3.4 + 14i along c."]}, "run_times": {"this_property": ["r²SCAN single point with independent-particle optics (10 atoms, 294 k-points, 147-point k-mesh for the optics, 153 bands, k·p interpolation between the k-points): 1.9 min on 4 vCPUs (AMD EPYC)."]}}